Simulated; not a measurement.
{"formula": "PrAs", "space_group": "Fm-3m", "property": "relaxed structure and ground state", "method": {"name": "OFR2", "program": "VASP 6.6.1", "in_general": "The crystal is relaxed with density functional theory in VASP, a plane-wave PAW code, using OFR2, a meta-GGA functional that takes the density's Laplacian in place of the orbitals' kinetic energy, with spin. DFT starts from a learned potential's guess (PET-MAD or PET-OMat) where that lies near the starting structure, and from the starting structure too where the guess goes far. A few collinear magnetic orders are tried wherever a moment survives, and the relaxation keeps the starting symmetry unless such an order lowers it. All this is at 0 K, for perfectly ordered crystals, without zero-point energy, spin–orbit coupling, a Hubbard U or long-range dispersion forces. VASP gives the energies, forces and stresses, and our own optimiser moves the atoms and the cell, with the stress corrected for the finite cutoff. In our tests 14 of 17 magnets with up to four atoms gave a result, for 4 to 38 core-hours each, and most larger ones hadn't after three hours on 16 CPUs. Its stress missed its energy's slope by enough to move the volumes of elemental H, Mn and Fe by 4 to 5%, and its forces on Zr were noisy by up to 0.08 eV/Å. Two elements that it doesn't take here converged in it to energies that seem too low by over 0.1 eV per atom, and a compound could do the same.", "caveats": ["Holding 4f in the core can leave false steps in formation energy against La and Lu, which keep it in the valence. We haven't measured them in OFR2. A frozen 4f shell overstates the lanthanides' contraction. In our r²SCAN tests against measured cells, insulators' volumes were typically 2% too large with Pr or Nd and 1 to 2% too small with Dy to Tm, against 0.5% too large with Y, La or Lu.", "In our tests this functional took one or more elements, which it isn't run on, to energies that seem too low by over 0.1 eV per atom. A compound could do the same.", "Our PAW files hold the 4f electrons of Pr in the core, as those of a trivalent ion, so its 4f moments and levels are left out unless a method treats that shell by name."]}, "notes": ["Pr is calculated as trivalent, with its 4f electrons held in the core, so their moment and levels are left out.", "Holding 4f in the core can leave false steps in formation energy against La and Lu, which keep it in the valence. We haven't measured them in OFR2. A frozen 4f shell overstates the lanthanides' contraction. In our r²SCAN tests against measured cells, insulators' volumes were typically 2% too large with Pr or Nd and 1 to 2% too small with Dy to Tm, against 0.5% too large with Y, La or Lu."], "values": {"volume_Å3_per_atom": 27.36, "density_g_per_cm3": 6.55, "formation_energy_eV_per_atom": -1.658, "band_gap_eV": 0.0, "magnetic_order_without_4f_moments": "none"}, "structure": {"cell": {"a": 6.027}, "sites": [["Pr", "4a", 0, 0, 0], ["As", "4b", 0.5, 0.5, 0.5]], "relaxed_in": "OFR2", "starting_structure": "a measured one from the Crystallography Open Database", "before_relaxation": {"space_group": "Fm-3m", "cell": {"a": 5.997}, "sites": [["Pr", "4a", 0, 0, 0], ["As", "4b", 0.5, 0.5, 0.5]]}}, "measured": ["Measured at an unlisted temperature: a = 5.997 Å (Wyckoff, Crystal Structures, volume 1, 1963; COD 9008698). The relaxed volume is 1.5% larger."], "notes_on_the_results": {"notes": ["Relaxed PrAs: space group Fm-3m, 2 atoms in the primitive cell, 27.36 Å³ per atom, 6.55 g/cm³", "Neighbours: Pr has 6 As at 3.01 Å [PrAs₆ octahedron]. As has 6 Pr at 3.01 Å.", "Formation energy: −1.658 eV per atom, from double hcp Pr (space group P6_3/mmc) and grey As (space group R-3m).", "Magnetism: no moments. No lower state came from starting with parallel spins. Pr's 4f moment is left out, since its 4f electrons are held in the core.", "Band gap (OFR2): none, so it is a metal. Its electrons could fill whole bands, but these overlap the next by at least 0.71 eV. The density of states at the Fermi level, averaged over about 0.1 eV, is 0.09 per eV per atom."]}, "run_times": {"this_calculation": ["VASP, OFR2 single point, 3 runs (2 atoms, light settings): from 29 s (9×9×9 k-mesh) to 31 s (9×9×9 k-mesh, spin-polarised) on 4 vCPUs, summing to 91 s.", "The learned potential PET-OMat, finite-difference Hessian to precondition DFT's relaxation, 2 runs (2 atoms): 11 to 13 s each on 4 vCPUs (AMD EPYC).", "VASP, OFR2 relaxation, 2 runs (2 atoms): 86 s (1,024 k-points, 2 steps) and 1.7 min (2,000 k-points, 3 steps) on 4 vCPUs.", "VASP, OFR2 single point with band energies (2 atoms, 9×9×9 k-mesh, bands at 83 k-points): 56 s on 4 vCPUs (AMD EPYC).", "Together these used 24 vCPU-minutes."]}}